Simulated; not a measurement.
{"formula": "Li2MnO2F", "space_group": "P-1", "property": "electric field gradients and quadrupole couplings", "method": {"name": "r²SCAN+U (U = 1.7 eV on Mn)", "program": "dft", "known_error": "In our tests on 74 crystals, none a known magnet or with a U, 83 quadrupole couplings lay typically 10% from the measured ones, but small ones can be far off, and in four salts with nearly degenerate d orbitals Fe's Mössbauer splittings were mostly 1.6 to 3 times too large."}, "notes": ["The gradients are for atoms at rest. Vzz is the tensor's principal value of largest size. A coupling is the size of eQVzz/h, for the isotope's tabulated quadrupole moment Q (Stone, IAEA, INDC(NDS)-0833, 2021). A site's number counts its element's sites in the structure's order.", "The gradients are those of the magnetic state, whose order, uneven filling of the orbitals or slight distortion can give a site a gradient or an asymmetry that the structure's symmetry forbids. Where it makes a site's atoms differ, the largest is given. An NQR line leaves out the hyperfine field of that order, which would split it.", "The remaining notes are on the crystal's structure and ground state.", "The crystal's structure is within 0.1 Å of space group C2/m.", "In our tests on oxides, the gap in r²SCAN with a U missed measured ones by 0.5 eV on average, and was about as often too wide as too narrow.", "r²SCAN+U can choose the wrong magnetic order, or give one to a crystal that really has none."], "caution": "The crystal's structure or ground state is in some doubt; see the notes after the results.", "values": {"sites": {"Li1": {"Vzz_1e21_V_per_m2": 0.103, "asymmetry": 0.13, "isotope": "7Li", "quadrupole_coupling_size_MHz": 0.099, "highest_NQR_line_MHz": 0.05}, "Li2": {"Vzz_1e21_V_per_m2": 0.047, "asymmetry": 0.13, "isotope": "7Li", "quadrupole_coupling_size_MHz": 0.045, "highest_NQR_line_MHz": 0.023}, "Li3": {"Vzz_1e21_V_per_m2": 0.072, "asymmetry": 0.13, "isotope": "7Li", "quadrupole_coupling_size_MHz": 0.07, "highest_NQR_line_MHz": 0.035}, "Mn": {"Vzz_1e21_V_per_m2": 1.3, "asymmetry": 0.57, "Vzz_axis": "at 40° to its shortest bond (to O)", "isotope": "55Mn", "quadrupole_coupling_size_MHz": 10.4, "highest_NQR_line_MHz": 2.96}, "O1": {"Vzz_1e21_V_per_m2": -2.73, "asymmetry": 0.64, "isotope": "17O", "quadrupole_coupling_size_MHz": 1.69, "highest_NQR_line_MHz": 0.474}, "O2": {"Vzz_1e21_V_per_m2": -2.71, "asymmetry": 0.62, "isotope": "17O", "quadrupole_coupling_size_MHz": 1.68, "highest_NQR_line_MHz": 0.472}, "F": {"Vzz_1e21_V_per_m2": 0.98, "asymmetry": 0.73}}}, "structure": {"cell": {"a": 2.817, "b": 3.003, "c": 14.272, "alpha": 85.93, "beta": 89.85, "gamma": 62.27}, "sites": [["Li", "1a", 0, 0, 0], ["Li", "1b", 0, 0, 0.5], ["Li", "2i", 0.3401, 0.3167, 0.1595], ["Mn", "2i", 0.3274, 0.3454, 0.6701], ["O", "2i", 0.0292, 0.9413, 0.2506], ["O", "2i", 0.3163, 0.3674, 0.4091], ["F", "2i", 0.3267, 0.3477, 0.9203]], "relaxed_in": "r²SCAN+U (U = 1.7 eV on Mn)", "starting_structure": "a calculated one from the Materials Project"}, "ground_state": {"method": "r²SCAN+U", "program": "dft", "energy_above_hull_meV_per_atom": 20, "magnetic_order": "antiferromagnetic"}, "notes_on_the_results": {"notes": ["By Löwdin's projections, Mn's d orbitals hold 5.10 electrons, and dxy + dx²−y² − (dxz + dyz)/2 − dz² is +0.21, with z along the axis of Vzz. These counts move charge from anions to cations, so they compare only between sites with like neighbours, and to about 0.03 electron. A positive imbalance makes Vzz more positive, but uneven p orbitals, which aren't counted, often outweigh it.", "The remaining notes are on the crystal's structure and ground state.", "The electrons with a U may settle in several states, and this is the lowest that a search found in this cell."]}, "run_times": {"this_property": ["r²SCAN+U single point with electric field gradients (24 atoms, 240 k-points, spin-polarised): 32 s on 16 vCPUs (AMD EPYC).", "r²SCAN+U single point (24 atoms, 240 k-points, spin-polarised): 75 s on 16 vCPUs (Intel Xeon).", "Together these used 29 vCPU-minutes."]}}